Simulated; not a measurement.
{"formula": "VNi", "space_group": "Pmma", "property": "relaxed structure and formation energy", "method": {"name": "r²SCAN", "program": "dft", "known_error": "On magnetic metals in our tests, it missed measured formation enthalpies by 0.08 eV per atom and volumes by 2% on average. Its competing phases and elements may have used any of our builds. Put on one zero, their energies agreed within 0.13 meV per atom in nine of ten, but about one magnetic run in fifty ended in another state."}, "notes": ["A learned potential took the relaxation's first steps, and DFT finished it. No distortion of lower symmetry was looked for, except any that an order of spins or orbitals brings, so the crystal may be unstable against one.", "The hull is built from a list of measured and predicted phases of these elements, in the same method. Most of those were relaxed by a learned potential and then loosely by DFT, which in a few left the potential's cell as it was.", "In our tests the cohesive energies of 22 transition metals missed by 0.4 eV per atom on average, and a compound carries its elements' errors in proportion.", "The states at the Fermi level are averaged over about 0.1 eV.", "The formation energy is relative to bcc V and ferromagnetic fcc Ni.", "r²SCAN can give a metal moments that are too large, or that the real one lacks, and can choose the wrong order."], "caution": "Some of these results are doubtful; see the notes after them.", "values": {"formation_energy_eV_per_atom": -0.196, "energy_above_hull_meV_per_atom": 9, "cohesive_energy_eV_per_atom": 4.86, "band_gap_eV": 0.0, "states_at_fermi_level_per_eV_per_atom": 0.58, "unenhanced_sommerfeld_coefficient_mJ_per_K2_per_mol_of_atoms": 1.38, "density_g_per_cm3": 7.73, "volume_Å3_per_atom": 11.78, "magnetic_order": "antiferromagnetic", "kind_of_order_is_decided_in_this_method": true, "net_moment_μB_per_formula_unit": 0.0, "dimensions_of_bonding": 3, "is_polar": false, "nearest_neighbours_Å": {"Ni–Ni": 2.5, "V–V": 2.5}, "neighbours": {"V": "4 V (2 at 2.50 and 2 at 2.64 Å) and 8 Ni (2 at 2.52, 4 at 2.54 and 2 at 2.64 Å) [anticuboctahedron]", "Ni": "4 Ni (2 at 2.50 and 2 at 2.56 Å) and 8 V (2 at 2.52, 4 at 2.54 and 2 at 2.64 Å) [anticuboctahedron]"}, "lowest_mixture_of_other_formulas": [{"formula": "V3Ni2", "space_group": "P2/m", "share_of_atoms": 0.625, "formation_energy_eV_per_atom": -0.192, "structure_is_from": "the Materials Project"}, {"formula": "VNi2", "space_group": "Immm", "share_of_atoms": 0.375, "formation_energy_eV_per_atom": -0.226, "structure_is_from": "the Materials Project"}], "energy_above_that_mixture_meV_per_atom": 9}, "structure": {"cell": {"a": 4.173, "b": 2.503, "c": 4.512}, "sites": [["V", "2e", 0.25, 0, 0.1786], ["Ni", "2f", 0.25, 0.5, 0.6635]], "relaxed_in": "r²SCAN", "before_relaxation": {"source": "a calculated one from the Alexandria database", "space_group": "P2_1/m", "cell": {"a": 2.515, "b": 4.185, "c": 4.562, "beta": 92.69}, "sites": [["V", "2e", 0.0568, 0.25, 0.3237], ["Ni", "2e", 0.5074, 0.25, 0.8353]]}}, "notes_on_the_results": {"notes": ["The crystal's relaxation began in space group P2_1/m with 4 atoms in the primitive cell, and ended within 0.03 Å of the higher symmetry of space group Pmma.", "Another structure of this formula, one from Alexandria in space group P4/mmm, lies 13 meV per atom above the crystal.", "Not all of this formula's structures in our list were calculated, and another may lie nearer to the crystal in energy than the one that is 13 meV per atom higher.", "The relaxed crystal is itself among the listed phases, one built by analogy with a form of VPt."]}, "run_times": {"relaxation_and_ground_state": ["The learned potential PET-OMat, first guess at the structure, which DFT may not use (4 atoms): 9 s on 4 vCPUs (AMD EPYC).", "r²SCAN single point, 13 runs (4 atoms): from 6 s (960 k-points, light settings) to 28 s (960 k-points, spin-polarised, light settings) on 4 vCPUs, summing to 3.3 min.", "r²SCAN single point, 23 runs (8 atoms, spin-polarised, light settings): from 5 s (480 k-points) to 22 s (512 k-points) on 16 vCPUs, summing to 4.6 min.", "r²SCAN relaxation, 8 runs (spin-polarised): from 7 s (8 atoms, 384 k-points, 2 steps) to 3.4 min (8 atoms, 2,240 k-points, 11 steps) on 16 vCPUs, summing to 7.6 min.", "r²SCAN single point, 4 runs (4 atoms, spin-polarised, light settings): from 2.5 min to 5.2 min (both of those: 960 k-points) on 4 vCPUs, summing to 15 min.", "r²SCAN single point with band energies (8 atoms, 2,240 k-points, bands at 616 k-points, spin-polarised): 51 s on 16 vCPUs (Intel Xeon).", "Together these used 4.7 vCPU-hours."]}}